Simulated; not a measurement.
{"formula": "FeZrBr6", "space_group": "C2/c", "property": "relaxed structure and formation energy", "method": {"name": "r²SCAN+U+rVV10 (U = 2.5 eV on Fe)", "program": "dft", "known_error": "On oxides and halides with a U in our tests, it missed measured formation enthalpies by 0.03 eV per atom and volumes by 2% on average. Its competing phases and elements may have used any of our builds. Put on one zero, their energies agreed within 0.13 meV per atom in nine of ten, but about one magnetic run in fifty ended in another state."}, "notes": ["A learned potential took the relaxation's first steps, and DFT finished it. No distortion of lower symmetry was looked for, except any that an order of spins or orbitals brings, so the crystal may be unstable against one.", "The hull is built from a list of measured and predicted phases of these elements, in the same method. Most of those were relaxed by a learned potential and then loosely by DFT, which in a few left the potential's cell as it was.", "The energies of the metals with a U, and of O₂, F₂ and Cl₂, each have a shift that is fitted to measured formation enthalpies.", "A label such as Br1 counts that element's sites, in the structure's order.", "The crystal's structure is within 0.1 Å of space group P-31c.", "Through its 6 Br, Fe shares edges with 3 Zr. Through its 6 Br, Zr shares edges with 3 Fe.", "In our tests on five chlorides and bromides, the gap in r²SCAN with a U was up to 1.5 eV too narrow.", "r²SCAN+U+rVV10 can choose the wrong magnetic order, or give one to a crystal that really has none.", "With a U, an order of the d orbitals can distort a crystal far more than it really does."], "caution": "Some of these results are doubtful; see the notes after them.", "structure": {"cell": {"a": 6.607, "b": 11.415, "c": 12.457, "beta": 90.21}, "sites": [["Fe", "4e", 0, 0.0002, 0.25], ["Zr", "4e", 0, 0.3365, 0.25], ["Br", "8f", 0.1508, 0.1673, 0.3712], ["Br", "8f", 0.1722, 0.4926, 0.3738], ["Br", "8f", 0.1728, 0.1597, 0.8711]], "relaxed_in": "r²SCAN+U+rVV10 (U = 2.5 eV on Fe)", "before_relaxation": {"source": "a calculated one, made by putting other elements into a structure from the Materials Project or the Crystallography Open Database and relaxing it with the learned potential PET-OMat", "space_group": "P-31c", "cell": {"a": 6.742, "c": 14.247}, "sites": [["Fe", "2a", 0, 0, 0.25], ["Zr", "2c", "1/3", "2/3", 0.25], ["Br", "12i", 0.0281, 0.3316, 0.1428]]}}, "values": {"formation_energy_eV_per_atom": -1.306, "energy_above_hull_meV_per_atom": 0, "band_gap_eV": 2.56, "gap_is_direct": false, "least_direct_gap_eV": 2.59, "density_g_per_cm3": 4.43, "volume_Å3_per_atom": 29.36, "magnetic_order": "antiferromagnetic", "kind_of_order_is_decided_in_this_method": true, "net_moment_μB_per_formula_unit": 0.0, "dimensions_of_bonding": 2, "is_polar": false, "nearest_neighbours_Å": {"Zr–Br": 2.61, "Fe–Br": 2.63}, "neighbours": {"Fe": "6 Br (4 at 2.63 and 2 at 2.66 Å) [FeBr₆ octahedron]", "Zr": "6 Br (2 at 2.61 and 4 at 2.64 Å) [ZrBr₆ octahedron, angles 86 to 94°]", "Br1": "1 Fe at 2.63 Å and 1 Zr at 2.64 Å (Fe–Br–Zr 93°)", "Br2": "1 Zr at 2.61 Å and 1 Fe at 2.66 Å (Zr–Br–Fe 92°)", "Br3": "1 Fe at 2.63 Å and 1 Zr at 2.64 Å (Fe–Br–Zr 92°)"}, "shortest_distances_of_other_pairs_Å": {"Fe–Zr": 3.8}, "lowest_mixture_of_other_formulas": [{"formula": "ZrBr4", "space_group": "P2/c", "share_of_atoms": 0.625, "formation_energy_eV_per_atom": -1.582, "structure_is_by_analogy": true}, {"formula": "FeBr2", "space_group": "P-3m1", "share_of_atoms": 0.375, "formation_energy_eV_per_atom": -0.838, "structure_is_from": "the Materials Project"}], "energy_above_that_mixture_meV_per_atom": -3}, "notes_on_the_results": {"notes": ["The lowest orders that were compared lie within 1 meV per magnetic atom of each other, so in this method the crystal would order only below about 10 K, if at all, unless other pairs of spins couple more strongly.", "The crystal's relaxation began in space group P-31c with 16 atoms in the primitive cell, and didn't keep that symmetry.", "The strongest bonds, judged by their lengths, form layers, and the shortest contact between those is Br–Br at 3.84 Å.", "The formation energy is relative to Fe's fitted energy, ω-Zr (not its usual form) and solid Br₂.", "Another structure of this formula, one built by analogy with a form of FeNpBr₆, in space group P-31m, lies 17 meV per atom above the crystal.", "Occupations of the d shells' natural orbitals, out of 1 for each spin, with U = 2.5 eV on Fe: Fe, majority 1.00 × 5 and minority 0.99, 0.14, 0.11, 0.03 × 2.", "The electrons with a U may settle in several states, and this is the lowest that a search found in this cell. The orbitals with a U have less symmetry than the starting structure, and the atoms were free to follow.", "The band gap is indirect, from a point near k = (0.45, 0.02, −0.24) to Γ. The least direct gap lies at the zone-boundary point k = (0.5, 0.5, 0). Here k is in the reciprocal axes of the conventional cell."]}, "run_times": {"relaxation_and_ground_state": ["r²SCAN+U+rVV10 single point, 8 runs (16 atoms, spin-polarised): from 13 s to 38 s (both of those: 12 k-points, light settings) on 4 vCPUs, summing to 3.6 min.", "r²SCAN+U+rVV10 single point, 2 runs (32 atoms, 12 k-points, spin-polarised, light settings): 17 to 43 s each on 16 vCPUs.", "r²SCAN+U+rVV10 search for the lowest filling of the orbitals, 3 runs (16 atoms, spin-polarised, light settings): from 65 s (9 k-points) to 14 min (12 k-points) on 4 vCPUs (Intel Xeon), summing to 20 min.", "r²SCAN+U+rVV10 relaxation, 4 runs (16 atoms, spin-polarised): from 19 s (24 k-points, 2 steps) to 31 s (96 k-points, 2 steps) on 16 vCPUs (AMD EPYC), summing to 1.7 min.", "r²SCAN+U+rVV10 relaxation (16 atoms, 24 k-points, spin-polarised, 7 steps): 95 s on 4 vCPUs (Intel Xeon Platinum 8488C).", "r²SCAN+U+rVV10 single point (16 atoms, 24 k-points, light settings): 19 s on 4 vCPUs (Intel Xeon).", "r²SCAN+U+rVV10 single point, 16 runs (spin-polarised, light settings): from 8 s (16 atoms, 24 k-points) to 1.8 min (32 atoms, 50 k-points) on 16 vCPUs (Intel Xeon), summing to 8.7 min.", "r²SCAN+U+rVV10 single point with band energies (16 atoms, 96 k-points, bands at 50 k-points, spin-polarised): 4 s on one H100 GPU.", "r²SCAN+U+rVV10 single point with band energies, 2 runs (16 atoms, 96 k-points, spin-polarised): 2.3 min (bands at 58 k-points) and 2.4 min (bands at 15 k-points) on 4 vCPUs (Intel Xeon).", "Together these used 5.1 vCPU-hours and 4 s of an H100."]}}